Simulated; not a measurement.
{"fragment": "Ni(CH2CHCH2)Cp", "formula": "NiC8H10", "abbreviations": {"Cp": "cyclopentadienyl, C5H5"}, "face": "δ-Ni₂Si(100)", "about": "Part of a network of reactions for the thermal atomic layer deposition of Ni2Si on itself. The slab was cut from the crystal at rev-vdW-DF2's lattice (a = 5.016, b = 3.715, c = 7.040 Å), and is 6.9 Å thick, with its lowest 44% of atoms held and Ni outermost. In rev-vdW-DF2 it had the lowest surface energy, by only 1 to 3%, of 57 endings of 9 low-index faces that aren't polar, each in its smallest cell, at chemical potentials midway between those of the film's equilibria with its two neighbouring solids. In rev-vdW-DF2's tests of this slab with Cl, CO and an adatom, a finer k-mesh than the energies' moved an energy of adsorption by up to 0.007 eV (0.5%), a wider cell (where the site was the same) by 0.009 eV (0.7%), and more held layers by 0.07 eV (5.0%), where the percentages are of those energies' mean size. The film is taken to be this form of the crystal, though it may grow in another, or be amorphous.", "method": "Plane-wave PAW DFT. rev-vdW-DF2 made the structures and vibrations, from starts that learned potentials proposed, and r²SCAN+rVV10, optB88-vdW and RPBE are single points on those structures. optB88-vdW is close kin to rev-vdW-DF2, so their agreement shows little, and RPBE has no dispersion, so it binds large fragments too weakly. A star marks what is adsorbed. Each fragment is alone in its cell on a clean face, where a film that grows is crowded and rough. Energies are electronic, with no zero-point energy unless they say so. The slab is Ni48Si24, with its lowest 32 atoms held, in a cell of 1.05 nm² by 22.5 Å, with a dipole correction. Its k-mesh is 2×2 shifted for structures and 3×3 for energies, which are extrapolated from a Gaussian smearing of 0.2 eV. Each energy had a search for lower electronic states. rev-vdW-DF2's also tested for a magnet, and the other methods have spin only where it found one. Free molecules and solids were relaxed in rev-vdW-DF2 too, in cells and meshes of their own, and each method has one cutoff for them and the slab. Atoms count as bonded within 1.22 times the sum of their covalent radii plus 0.1 Å, and hollows of different stacking aren't told apart. Wavenumbers are with the slab held still, so by the reduced mass the stretch of a bond to one of its atoms is too low, by up to about half where that atom is much the lighter.", "search": "The learned potential PET-MAD relaxed 112 starts, which were made by bringing the free molecule down onto the face, and as that could put its centre on the slab, 24 more that were docked. It then tried 96 changes to the lowest. Another learned potential relaxed 144 more starts. DFT relaxed 2 of the proposed structures.", "known_errors": ["Against 9 binding energies of H, O and small molecules on Ru, Rh and Ir, derived from measurements, the mean absolute error was 0.33 eV (29% of the mean size) in rev-vdW-DF2, 0.49 (43%) in r²SCAN+rVV10, 0.33 (29%) in optB88-vdW and 0.29 (25%) in RPBE. In rev-vdW-DF2, all of them were too strong. RPBE's error is mostly that of NH₃ and two alkanes, which it binds too weakly or not at all. In rev-vdW-DF2, 7 differences between them of over 0.2 eV (0.61 on average) were 25% off, and 100% had the right sign. So rev-vdW-DF2 missed our pass mark (0.2 eV and 25%, with differences under 50% off and 85% right in sign). Trends between faces are barely tested. No measured case had a halogen, a precursor or a large ligand, or was on Mo or a compound.", "In all 26 whole reactions that were checked against tabulated enthalpies (of metal halides, carbonyls and RuO₄), all four methods put the way from the gaseous precursor to the film too far uphill, by a mean 1.6 to 1.9 eV a molecule (47% to 57% of the mean size). Their spread doesn't show this error, and how it's shared among the steps is unknown.", "A random 75 early fragments were searched again, about three times as hard and from another seed. In rev-vdW-DF2 that found a state over 0.1 eV lower (3% of a mean formation energy) in 6 of them, by at most 0.8 eV. The larger ones among them had had about 50 to 65 starts on PET-MAD, where later ones have 112."], "adsorption_energy_eV": {"reaction": "Ni(CH2CHCH2)Cp(g) → Ni(CH2CHCH2)(Cp)*", "rev-vdW-DF2": -3.25, "r²SCAN+rVV10": -3.56, "optB88-vdW": -3.1, "RPBE": -1.29, "range": "2.27 eV, 81% of their mean size (0.46 eV without RPBE)", "signs": "agree"}, "formation_energy_eV": {"reaction": "Ni(solid) + 8 CH4(g) → Ni(CH2CHCH2)(Cp)* + 11 H2(g)", "rev-vdW-DF2": 6.55, "r²SCAN+rVV10": 7.34, "optB88-vdW": 6.7, "RPBE": 9.34, "range": "2.79 eV, 37% of their mean size (0.79 eV without RPBE)", "signs": "agree"}, "desorption": {"about": "Whole, by detailed balance with an ideal gas, assuming that every collision sticks with no barrier, on 15 sites a nm². It may react sooner. The adsorbate's atoms vibrate harmonically on a rigid slab, with imaginary modes and those under 50 cm⁻¹ raised to that, which understates the entropy of what is loosely bound.", "°C": [200, 300, 400], "rev-vdW-DF2_zero_point_change_on_adsorbing_eV": -0.06, "free_energy_of_adsorption_at_10_Pa_eV": {"rev-vdW-DF2": [-1.83, -1.53, -1.23], "r²SCAN+rVV10": [-2.14, -1.84, -1.54], "optB88-vdW": [-1.68, -1.38, -1.08], "RPBE": [0.13, 0.43, 0.73]}, "log10_rate_constant_per_s": {"rev-vdW-DF2": [-15.7, -9.7, -5.5], "r²SCAN+rVV10": [-19.0, -12.4, -7.8], "optB88-vdW": [-14.1, -8.4, -4.4], "RPBE": [5.2, 7.6, 9.2], "range": [24.2, 20.0, 17.0], "range_without_RPBE": [4.9, 4.0, 3.4]}}, "in_rev-vdW-DF2": {"bonded": "Ni to 3 Ni and 2 Si; C to 2 Ni; C to 1 Ni (×5)", "bonds_to_the_slab_Å": {"Ni1–Si(s)": [2.29, 2.38], "Ni1–Ni(s)": [2.6, 2.65, 2.68], "C2–Ni(s)": [2.07, 2.16], "C5–Ni(s)": [2.22], "C10–Ni(s)": [2.13], "C12–Ni(s)": [2.1], "C16–Ni(s)": [2.09], "C18–Ni(s)": [2.14]}, "own_bonds_Å": {"C2–C5": 1.44, "Ni1–C7": 2.04, "C5–C7": 1.44, "C10–C12": 1.42, "Ni1–C14": 2.08, "C12–C14": 1.48, "C14–C16": 1.48, "C10–C18": 1.48, "C16–C18": 1.42}, "bader_charge_e": -0.56, "bader_charges_e": {"Ni1": 0.17, "C2": -0.22, "C5": -0.09, "C7": -0.14, "C10": -0.12, "C12": -0.12, "C14": -0.11, "C16": -0.12, "C18": -0.12}, "work_function_eV": {"clean": 4.95, "with_it": 4.07}, "d_band_centre_of_the_bonded_atoms_when_clean_eV": -1.53, "largest_move_of_a_slab_atom_Å": 0.58, "wavenumbers_cm-1": "78 86 127 139 163 170 178 183 230 252 290 323 343 373 445 461 568 604 704 708 715 730 756 757 772 845 849 872 883 927 938 961 975 991 994 1035 1046 1161 1195 1220 1250 1292 1346 1349 1373 1380 1439 2643 2952 3021 3035 3040 3063 3067 3076 3085 3091", "poses_and_their_eV_above_it_on_the_structures_mesh": [["Ni to 3 Ni and 2 Si; C to 2 Ni; C to 1 Ni (×5)", 0.0], ["Ni to 3 Ni and 3 Si; C to 1 Ni and 1 Si; H to 1 Ni; C to 1 Ni (×4)", 0.53]], "structure_Å": "Ni1 0.00 0.00 0.62; C2 -0.45 -3.41 1.67; H3 -1.51 -3.75 1.88; H4 0.29 -4.12 2.05; C5 -0.18 -2.04 2.01; H6 0.77 -1.86 2.52; C7 -1.14 -0.96 2.02; H8 -1.15 -0.30 2.88; H9 -2.15 -1.24 1.69; C10 1.98 3.10 1.78; H11 2.19 4.15 2.00; C12 0.75 2.44 2.03; H13 -0.15 2.91 2.43; C14 1.00 0.99 2.15; H15 0.55 0.50 3.02; C16 2.46 0.81 2.03; H17 2.98 -0.05 2.44; C18 3.06 2.08 1.78; H19 4.10 2.33 2.01; Ni(s) -0.42 -0.71 -1.84; Ni(s) 1.21 1.19 -1.41; Si(s) -0.95 1.65 -0.64; Si(s) 1.76 -0.95 -0.65; Ni(s) 0.18 -2.57 -0.11; Ni(s) -1.54 -4.37 0.08; Ni(s) 0.72 3.20 0.07; Ni(s) 3.22 0.79 0.08"}, "notes_on_the_results": {"doubts": ["It has a ring that lies on the slab, and holds its Ni by only one carbon, so it's well on the way to splitting."]}, "run_times": ["a search for a fragment's poses with the learned potential PET-MAD (91 atoms): 1,487 s on 16 vCPUs (AMD EPYC).", "relaxations with a learned potential, and not DFT (91 atoms): 27 s on one shared H100.", "rev-vdW-DF2 relaxation of a slab, 3 runs (72 to 91 atoms): 23 to 259 s each on 16 vCPUs (AMD EPYC).", "rev-vdW-DF2 single point on a slab, with a search for lower electronic states, 3 runs (72 to 91 atoms): 21 to 310 s each on 16 vCPUs (AMD EPYC).", "r²SCAN+rVV10 single point on a slab, with a search for lower electronic states, 2 runs (72 to 91 atoms): 89 to 199 s each on 16 vCPUs (AMD EPYC).", "optB88-vdW single point on a slab, with a search for lower electronic states, 2 runs (72 to 91 atoms): 32 to 69 s each on 16 vCPUs (AMD EPYC).", "RPBE single point on a slab, with a search for lower electronic states, 2 runs (72 to 91 atoms): 26 to 39 s each on 16 vCPUs (AMD EPYC).", "rev-vdW-DF2 force constants of an adsorbate by finite differences in the DFT code, 4 runs (91 atoms): 354 to 677 s each on 16 vCPUs (AMD EPYC)."]}